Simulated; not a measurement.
{"title": "Selective deposition: MoCl₅ [molybdenum pentachloride] on a layer of the inhibitor toluidine [p-toluidine] on bare Mo(110)", "layer": {"each_molecule_binds_by": "toluidine → C₇H₈N* + ½ H₂", "molecules_in_the_full_cell": 3, "molecules_per_nm2": 2.0, "note": "The layer is taken as given here, whether or not it would form and last at a process's temperature."}, "notation": "A star marks what is bound to the surface, and an inhibitor's group is written as its formula in square brackets.", "series": [{"series": "Selective deposition: MoCl₅ [molybdenum pentachloride] on a layer of toluidine [p-toluidine] on each surface", "what_changes": "the surface"}, {"series": "Selective deposition: each precursor on a layer of toluidine [p-toluidine] on bare Mo(110)", "what_changes": "the precursor"}, {"series": "Selective deposition: MoCl₅ [molybdenum pentachloride] on a layer of each inhibitor on bare Mo(110)", "what_changes": "the inhibitor"}], "method": {"slab": "The slab was cut from the bulk crystal, with 4 atomic layers. The lowest 2 are held at the bulk's places. Its pattern was then repeated in a wider cell. Learned potentials proposed the layer's packing. For this record DFT relaxed all but the 44 held atoms of the slab's 136 (Mo₈₈C₂₁H₂₄N₃), in a periodic cell of 12.96 by 13.34 Å at 117° (1.54 nm²) that is 27.5 Å high. Those atoms and that height are the full layer's.", "dft": "Plane-wave PAW DFT, with a cutoff of 510 eV (around which the plane waves fade out), a 2×2 mesh of k-points shifted from Γ by 0.5 and 0.5 of a step, Gaussian smearing of 0.2 eV and a dipole correction. Each gas is one molecule in a box, at the same cutoff. Structures were converged on r²SCAN+rVV10's own forces, to 0.05 eV/Å, or at worst 0.1, unless a doubt says otherwise, by our optimiser, in which a learned potential only chooses the next point. Each energy is then a single point with a search for lower electronic states, magnetic ones included. The values in optB88-vdW and rev-vdW-DF2 are such single points on r²SCAN+rVV10's structures, and not those methods' own minima or saddles.", "search": "The structures were proposed by the potential PET-MAD (PET-MAD-S 1.6, learned from r²SCAN without spin), with D3(BJ) added. For binding, the whole precursor was dropped on the layer from up to 32 starts, and the lowest were briefly annealed with the layer. A reaction's own start counts as bound too, unless the potential's way in to it has a hump that would hinder it. A lower start behind such a hump is noted, or listed as a reaction if it binds by over 1.8 eV. Each search's energies count from the lowest, in DFT, of a few forms of the layer alone, among them any lower one that it had itself made. These reactions were searched, unless a note says otherwise: the sort that is fastest on the clean face and up to two others, at the roomiest places that the layer leaves, and the likeliest of a few sorts of attack on the inhibitor. For each, the precursor was lowered into the layer from up to 32 starts, held with its bonds half made, and annealed. The lowest structures were climbed to saddles, or scanned along those bonds. Where the top was low, the precursor was also drawn back out by stages, to look for a higher point on its way in. DFT then converged the best path's top and its products, but didn't follow the path between them. A saddle has a negative curvature in DFT along the reacting bonds, and may have soft unstable motions besides. Where none was reached, the top is a structure that springs held, without the springs' energy, which can lie above or below the true saddle. Where the way in has a top too, the values are for the one whose free energy at 500 K is estimated to be higher, and each rate takes whichever is higher by its own method and temperature. A second learned potential also annealed some of the best structures, and its structure is used where DFT found that clearly lower. A lower pose or path, or another reaction altogether, may exist.", "states": "All of these are r²SCAN+rVV10's, unless a key names another method. An atom's number is its place in the cell, and a bonded neighbour is any atom within about 1.3 times the sum of the covalent radii, which at a saddle can be a mere contact. Energies count from the surface before the step, with any arriving gas far away. Atoms' moments are Hirshfeld's. The dipole is the whole cell's, and is positive where its positive end is on top. The room above a site is the mean distance to the inhibitors' nearest heavy atom from points 1.5, 3 and 4.5 Å above it, each counted up to 6 Å. Positions are those of the precursor and the atoms that hold it, with the vacuum along +z.", "rates": "Rates are by transition-state theory, from each named method's energies on r²SCAN+rVV10's structures, with a value for each temperature. The spread is the range of the methods' logarithms. rev-vdW-DF2 and optB88-vdW are close kin, so their agreement shows little. Gases are ideal, with their translation, rigid rotation, symmetry number and spin. Vibrations from the clean face are r²SCAN+rVV10's harmonic ones for the same sort of state without the inhibitor, so they leave out any entropy that crowding takes. Estimated vibrations come from a rule of ours, which turns a gas's rigid motions into soft vibrations and is fitted to calculated ones, so their prefactors are only typical ones. On 919 calculated states, most of them outside that fit, it misses the free energy's thermal part by 12% on average (about 13-fold in a rate at 280 °C), and by far more with bulky ligands, so it's shifted to match a like calculated state where there is one. Every site is taken to cover 0.2 nm², to match the calculated one, to ignore its neighbours and to trap each molecule that strikes it while it's empty. Desorption follows from that by detailed balance. “At once” marks a constant over kT/h, about 10¹³ s⁻¹, where this theory fails and no spread is given. A reaction's rate is how fast an unreacted site is converted for good, if that were its only reaction. A product can fall back until its by-product leaves, or until a further step uses it up, which is assumed to take a second. Only the time that a site spends unreacted is counted, so a rate can exceed that step's. A reaction with no barrier, whose product lies below the bound molecule, is taken straight from the gas, with no wait as that molecule, so its rate is an upper limit. The rate includes the wait for a molecule, so it can't exceed the collisions, and methods that all reach that limit may still differ on the barrier. Tunnelling, other conformers and a weakly bound molecule's free gliding are left out, so the spread isn't the whole error. These are single steps on an ideal face, and not rates of growth."}, "known_errors": ["This method's transition states missed our check against measurements: r²SCAN+rVV10 put 18 of 19, mostly of small molecules on silicon and metals, lower against the gas than experiments do, and was off by 0.38 eV on average (76% of their mean size, or 3.7 decades in a rate at 250 °C), and rev-vdW-DF2 by 0.30 eV (59%). A second check judged r²SCAN+rVV10's mean errors by pass marks that we fixed beforehand. Its measurements are mostly of small molecules, and its desorptions mostly of weakly bound ones, near 200 K. The 55 free-energy barriers to desorption from metals were 22% off, mostly too high, which passes, but is no better than guessing one value for all (rev-vdW-DF2 was 30% off, mostly too low, and misses). Without Au and Ag r²SCAN+rVV10's error is 32%, which would miss. The 31 on bare oxides and graphite were 18% off, which passes (rev-vdW-DF2 was 29% off, and misses). The 20 prefactors of desorption were 1.5 decades off, mostly too high, which only just passes, but is no better than guessing one value for all. The 16 free-energy barriers to a first reaction on metals were 26% off, mostly too low, which misses (rev-vdW-DF2 was 26% off, mostly too low, and misses). The 14 free-energy barriers to a layer's decomposition on metals were 51% off, mostly too high, which misses, and is no better than guessing one value for all (rev-vdW-DF2 was 50% off, and misses). The worst was four times too high, in a perfect layer that left its fragments no free site, and 3 more layers gave no value. The 10 chances that a precursor reacts at a collision were 4.2 decades off, too high in 8, which misses, and is no better than guessing one value for all (rev-vdW-DF2 was 4.0 decades off, too high in 8, and misses). About half of those references are our estimates from the dose that saturates a face, whereas the calculation is for its best site. The 12 chances that H₂ or CH₄ reacts at a collision with a metal were 1.6 decades off, too high in 12, which passes (rev-vdW-DF2 was 1.0 decades off, too high in 10, and passes). The 43 full layers' densities were 27% off, which misses. On metals the outcome was right for 42 of 43 molecules that react on heating, and 18 of 27 that leave whole, which misses. Another 5 of its slowest cases hadn't ended. No rate was checked for a precursor of Mo, Ru or Hf, on a native oxide, or for any precursor on a layer.", "The layer is one packing in a small periodic cell, on an ideal slab, and a missing molecule repeats in every cell. A real layer has a range of gaps, and boundaries and dirt, and can spread aside to make room. A co-reactant can also change it, as by hydrolysing a silane's remaining ligands. So these numbers don't say whether a real film grows. No barrier in a layer has been checked against a measurement.", "Forty cases on layers were searched again, from another seed and with twice the effort. In r²SCAN+rVV10, 76 bound states moved by 0.06 eV on average (5% of the binding), and three were lower by 0.2 to 0.9 eV. 126 reactions' tops moved by 0.15 eV (13% of their mean distance from the gas's level): 12 were lower by 0.2 to 1.3 eV, and 14 higher by 0.2 to 1.0. So the fastest rate at 250 °C moved over a hundredfold on 17 of 75 faces. Both searches share their potentials and their rules for sites, and can miss the same path.", "Outside the rates, energies are electronic ones, extrapolated to no smearing, with no zero-point, thermal or entropy terms and no spin–orbit coupling. They hold for this slab and coverage, and the slab's size wasn't varied for this case.", "These are calculated steps on ideal slabs, and no forecast of whether or where a film grows, even where the methods agree. A rule that we built on such steps called 22 of 50 published cases of selective deposition rightly (44%), where always saying “no selectivity” gets 25."], "on_the_full_layer": {"the_layer_alone": {"room_above_the_roomiest_site_Å": 3.0, "work_function_eV": 2.69, "dipole_e_Å": 1.83}, "binding": {"doubts": ["Some of these results are doubtful; see the notes after them."], "value": {"quantity": "adsorption energy of the whole precursor, which is negative where it binds", "eV": {"r²SCAN+rVV10": -3.11, "optB88-vdW": -2.83, "rev-vdW-DF2": -2.57}, "agreement": "The slab's 3 methods with dispersion agree on the sign, and span 0.54 eV, or 17% of r²SCAN+rVV10's value."}, "held_by": "the charge that it has traded with the surface, with hydrogen bonding of its Cl to an inhibitor's H", "shortest_distances_Å": {"its Cl to an inhibitor's H": 2.23}, "height_of_its_Mo_above_the_undisturbed_layer's_highest_heavy_atom_Å": 3.1, "bader_charge_of_the_bound_molecule_e": -1.06, "notes_on_the_results": {"doubts": ["The bound precursor is partly or wholly an ion, with no bond to the face or the layer. Such ions repel, so this binding holds only for about one to a cell, and doesn't show that they would fill the sites. No hybrid checked that transfer of charge, which semilocal functionals tend to overstate."]}}, "reactions": [{"sort": "scission of its Mo–Cl bond", "equation": "MoCl₅ → MoCl₄* + Cl*"}, {"sort": "the reaction of a pose as DFT relaxed it", "equation": "MoCl₅ → its products* (Mo–Cl parted)", "outcome": "A pose that the learned potential had reached from the gas, with springs keeping the precursor whole, reacted as DFT relaxed it. No barrier before that pose was searched for.", "doubts": ["Some of these results are doubtful; see the notes after them."], "values": [{"quantity": "reaction energy with all the products on the surface, from the layer and the gas apart", "eV": {"r²SCAN+rVV10": -3.43, "optB88-vdW": -2.98, "rev-vdW-DF2": -2.83}, "agreement": "The slab's 3 methods with dispersion agree on the sign, and span 0.60 eV, or 17% of r²SCAN+rVV10's value."}], "states": [{"state": "the products on the surface", "energy_eV": -3.43, "height_of_its_Mo_above_the_undisturbed_layer's_highest_heavy_atom_Å": 1.9, "bonded_neighbours_Å": {"Mo137": "C95 2.13, C96 2.24, Cl141 2.33, Cl140 2.34, Cl142 2.36, Cl138 2.62"}, "bader_charges_e": {"Mo137": 1.71}, "moments_muB": {"cell": 2.07, "Mo137": 1.71}, "work_function_eV": 4.64, "dipole_e_Å": 0.17}], "positions_Å": {"the products on the surface": "Mo67 6.06 6.48 12.68; Mo75 5.75 3.79 12.60; Mo76 5.30 1.11 12.64; C95 9.09 6.61 14.94; C96 8.66 5.21 14.86; Mo137 8.17 6.19 16.81; Cl138 6.09 6.66 15.29; Cl139 5.84 2.54 14.75; Cl140 7.04 4.32 17.64; Cl141 10.18 5.78 17.90; Cl142 8.24 8.51 17.28"}, "notes_on_the_results": {"doubts": ["The search moved inhibitors by up to 2.1 Å across the face, and the energies include that. No barrier to those moves was calculated, so the layer may block more than this shows."]}}], "not_searched": ["No further reaction was searched, since in the learned potential the precursor reacts freely with the face itself."], "rates": {"celsius": [250, 400, 550], "gas_pressure_Pa": 10, "log10_collisions_with_a_site_per_second": [4.1, 4.1, 4.0], "the_whole_molecule": {"vibrations": "estimated", "entropy_of_adsorption_J_per_mol_K_at_400_C_and_1_bar": -172, "desorption": {"log10_prefactor_per_second_at_400_C": 16.8, "arrhenius_activation_energy_eV_at_400_C": {"r²SCAN+rVV10": 2.96, "rev-vdW-DF2": 2.42, "optB88-vdW": 2.69}, "log10_rate_constant_per_second": {"r²SCAN+rVV10": [-11.7, -5.3, -1.3], "rev-vdW-DF2": [-6.5, -1.3, 2.0], "optB88-vdW": [-9.1, -3.3, 0.4], "spread": [5.2, 4.0, 3.3]}}, "log10_share_of_sites_taken_if_it_did_not_react": {"r²SCAN+rVV10": [0.0, 0.0, 0.0], "rev-vdW-DF2": [0.0, 0.0, 0.0], "optB88-vdW": [0.0, 0.0, 0.0], "spread": [0.0, 0.0, 0.0]}}, "reactions": [{"equation": "MoCl₅ → MoCl₄* + Cl*"}, {"equation": "MoCl₅ → its products* (Mo–Cl parted)", "note": "No barrier was found on the path to its product, so its rate is an upper limit.", "vibrations": "estimated", "log10_chance_that_a_colliding_molecule_reacts_before_it_leaves": {"r²SCAN+rVV10": [0.0, 0.0, 0.0], "rev-vdW-DF2": [0.0, 0.0, -1.6], "optB88-vdW": [0.0, 0.0, -0.7], "spread": [0.0, 0.0, 1.6]}, "log10_rate_per_site_per_second_if_it_were_the_only_reaction": {"r²SCAN+rVV10": [4.1, 4.1, 4.0], "rev-vdW-DF2": [4.1, 4.1, 2.5], "optB88-vdW": [4.1, 4.1, 3.3], "spread": [0.0, 0.0, 1.5]}}]}}, "on_the_layer_with_one_molecule_missing": {"the_layer_alone": {"room_above_the_roomiest_site_Å": 4.7, "work_function_eV": 3.08, "dipole_e_Å": 1.51}, "binding": {"value": {"quantity": "adsorption energy of the whole precursor, which is negative where it binds", "eV": {"r²SCAN+rVV10": -5.73, "optB88-vdW": -5.16, "rev-vdW-DF2": -5.12}, "agreement": "The slab's 3 methods with dispersion agree on the sign, and span 0.61 eV, or 11% of r²SCAN+rVV10's value."}, "held_by": "bonding of its Mo to the face's Mo and bonding of its Cl to the face's Mo", "shortest_distances_Å": {"its Cl to the face's Mo": 2.5, "its Mo to the face's Mo": 2.58}, "height_of_its_Mo_above_the_undisturbed_layer's_highest_heavy_atom_Å": 0.1, "bader_charge_of_the_bound_molecule_e": -1.91}, "reactions": [{"sort": "scission of its Mo–Cl bond", "equation": "MoCl₅ → MoCl₄* + Cl*, where the product has changes beyond this equation (2 more Cl parted from the Mo)", "outcome": "No barrier to the change of bonds was calculated, since in the learned potential this path's top lay over 0.4 eV under the gas, and the precursor didn't stay whole at its start.", "doubts": ["Some of these results are doubtful; see the notes after them."], "values": [{"quantity": "reaction energy with all the products on the surface, from the layer and the gas apart", "eV": {"r²SCAN+rVV10": -7.66, "optB88-vdW": -7.24, "rev-vdW-DF2": -7.21}, "agreement": "The slab's 3 methods with dispersion agree on the sign, and span 0.45 eV, or 6% of r²SCAN+rVV10's value."}], "states": [{"state": "the products on the surface", "energy_eV": -7.66, "lengths_Å": {"Mo121–Cl122": 3.48, "Mo121–Mo68": 2.87, "Cl122–Mo87": 2.57}, "height_of_its_Mo_above_the_undisturbed_layer's_highest_heavy_atom_Å": -0.4, "bonded_neighbours_Å": {"Mo68": "Cl125 2.61, 11 Mo at 2.63 to 3.27", "Mo87": "C105 2.47, Cl122 2.57, 10 Mo at 2.67 to 3.27", "Mo121": "Mo72 2.37, Mo69 2.44, Mo68 2.87, Mo73 3.04, Cl124 2.38, Cl125 2.41", "Cl122": "Mo67 2.52, Mo87 2.57, Mo69 2.66"}, "bader_charges_e": {"Mo68": 0.23, "Mo87": 0.26, "Mo121": 0.67, "Cl122": -0.66}, "work_function_eV": 3.88, "dipole_e_Å": 0.81}], "positions_Å": {"the products on the surface": "Mo67 6.02 6.45 12.57; Mo68 4.16 11.46 12.70; Mo69 3.77 8.73 12.73; Mo70 3.39 5.92 12.59; Mo72 1.50 10.75 12.66; Mo73 1.19 8.01 12.64; Mo74 0.73 5.32 12.59; Mo76 -0.73 12.92 12.57; Mo77 -1.20 10.19 12.59; Mo87 6.51 9.19 12.71; Mo121 2.63 9.89 14.55; Cl122 5.43 7.82 14.60; Cl123 -0.29 11.43 14.57; Cl124 1.40 9.02 16.40; Cl125 3.86 11.83 15.28; Cl126 1.69 6.27 14.65"}, "notes_on_the_results": {"doubts": ["Bonds that the equation doesn't show have changed in the products on the surface (Mo121–Cl123 and Mo121–Cl126 parted), and its energy includes that."]}}, {"sort": "the reaction of a pose as DFT relaxed it", "equation": "MoCl₅ → its products* (Mo–Cl parted)", "outcome": "A pose that the learned potential had reached from the gas, with springs keeping the precursor whole, reacted as DFT relaxed it. No barrier before that pose was searched for.", "values": [{"quantity": "reaction energy with all the products on the surface, from the layer and the gas apart", "eV": {"r²SCAN+rVV10": -7.66, "optB88-vdW": -7.08, "rev-vdW-DF2": -7.08}, "agreement": "The slab's 3 methods with dispersion agree on the sign, and span 0.58 eV, or 8% of r²SCAN+rVV10's value."}], "notes": ["In optB88-vdW the atoms' moments differ much from r²SCAN+rVV10's in the products on the surface.", "In rev-vdW-DF2 the atoms' moments differ much from r²SCAN+rVV10's in the products on the surface."], "states": [{"state": "the products on the surface", "energy_eV": -7.66, "height_of_its_Mo_above_the_undisturbed_layer's_highest_heavy_atom_Å": -0.2, "bonded_neighbours_Å": {"Mo121": "Cl122 2.41, Cl126 2.42, Cl123 2.52, Cl125 2.55, Mo73 2.54, Mo72 2.59, Mo69 3.18"}, "bader_charges_e": {"Mo121": 0.95}, "moments_muB": {"cell": 0.6, "Mo121": 0.68}, "work_function_eV": 3.89, "dipole_e_Å": 0.81}]}], "not_searched": ["No further reaction was searched, since in the learned potential the precursor reacts freely with the face itself."], "note_on_the_rates": "The bound precursor hardly leaves at these temperatures, so its metal is taken up however slowly it then reacts.", "rates": {"celsius": [250, 400, 550], "gas_pressure_Pa": 10, "log10_collisions_with_a_site_per_second": [4.1, 4.1, 4.0], "the_whole_molecule": {"vibrations": "estimated", "entropy_of_adsorption_J_per_mol_K_at_400_C_and_1_bar": -195, "desorption": {"log10_prefactor_per_second_at_400_C": 18.1, "arrhenius_activation_energy_eV_at_400_C": {"r²SCAN+rVV10": 5.59, "rev-vdW-DF2": 4.98, "optB88-vdW": 5.02}, "log10_rate_constant_per_second": {"r²SCAN+rVV10": [-35.8, -23.8, -16.2], "rev-vdW-DF2": [-29.9, -19.2, -12.4], "optB88-vdW": [-30.3, -19.5, -12.7], "spread": [5.9, 4.6, 3.8]}}, "log10_share_of_sites_taken_if_it_did_not_react": {"r²SCAN+rVV10": [0.0, 0.0, 0.0], "rev-vdW-DF2": [0.0, 0.0, 0.0], "optB88-vdW": [0.0, 0.0, 0.0], "spread": [0.0, 0.0, 0.0]}}, "reactions": [{"equation": "MoCl₅ → MoCl₄* + Cl*, where the product has changes beyond this equation (2 more Cl parted from the Mo)", "note": "No barrier was found on the path to its product, so its rate is an upper limit.", "vibrations": "from the clean face and estimated", "log10_chance_that_a_colliding_molecule_reacts_before_it_leaves": {"r²SCAN+rVV10": [0.0, 0.0, 0.0], "rev-vdW-DF2": [0.0, 0.0, 0.0], "optB88-vdW": [0.0, 0.0, 0.0], "spread": [0.0, 0.0, 0.0]}, "log10_rate_per_site_per_second_if_it_were_the_only_reaction": {"r²SCAN+rVV10": [4.1, 4.1, 4.0], "rev-vdW-DF2": [4.1, 4.1, 4.0], "optB88-vdW": [4.1, 4.1, 4.0], "spread": [0.0, 0.0, 0.0]}}, {"equation": "MoCl₅ → its products* (Mo–Cl parted)", "note": "No barrier was found on the path to its product, so its rate is an upper limit.", "vibrations": "estimated", "log10_rate_per_site_per_second_if_it_were_the_only_reaction": {"r²SCAN+rVV10": [4.1, 4.1, 4.0], "rev-vdW-DF2": [4.1, 4.1, 4.0], "optB88-vdW": [4.1, 4.1, 4.0], "spread": [0.0, 0.0, 0.0]}}]}}, "run_times": ["annealing of the layer with the learned potential PET-MAD and D3(BJ), 2 runs (120 to 136 atoms): 347 to 369 s each on 16 vCPUs (AMD EPYC).", "search for the precursor's poses on the layer with the learned potential PET-MAD and D3(BJ), 2 runs (126 to 142 atoms): 733 to 893 s each on 16 vCPUs (AMD EPYC).", "search for the precursor's reaction in the layer with the learned potential PET-MAD and D3(BJ), 2 runs (126 to 142 atoms): 2,207 to 2,967 s each on 16 vCPUs (AMD EPYC).", "r²SCAN+rVV10 relaxation of a molecule in the DFT code, with the learned potential PET-MAD choosing the steps (6 atoms): 102 s on 8 vCPUs (AMD EPYC).", "r²SCAN+rVV10 single point of a molecule in the DFT code, with a search for lower electronic states (6 atoms): 49 s on 8 vCPUs (AMD EPYC).", "r²SCAN+rVV10 relaxation, with the learned potential PET-MAD choosing the steps, 8 runs (126 to 142 atoms): 488 to 2,939 s each on 32 vCPUs (AMD EPYC, Intel Xeon).", "anneals by molecular dynamics, and relaxations with a learned potential, and not DFT, 4 runs (126 to 142 atoms): 142 to 172 s each on one shared H100.", "r²SCAN+rVV10 single point, with a search for lower electronic states, 7 runs (126 to 142 atoms): 401 to 2,760 s each on 32 vCPUs (AMD EPYC, Intel Xeon).", "r²SCAN+rVV10 relaxation, with the learned potential PET-MAD choosing the steps, 2 runs (120 to 136 atoms): 45 to 57 s each on 16 vCPUs (AMD EPYC).", "r²SCAN+rVV10 single point, with a search for lower electronic states, 2 runs (120 to 136 atoms): 1,107 to 1,446 s each on 16 vCPUs (AMD EPYC, Intel Xeon).", "r²SCAN+rVV10 search for a saddle in the DFT code, with the learned potential PET-MAD choosing the steps (142 atoms): 2,108 s on 32 vCPUs (Intel Xeon).", "rev-vdW-DF2 single point, with a search for lower electronic states, 3 runs (120 to 136 atoms): 521 to 722 s each on 16 vCPUs (AMD EPYC, Intel Xeon).", "optB88-vdW single point, with a search for lower electronic states, 3 runs (120 to 136 atoms): 478 to 1,795 s each on 16 vCPUs (AMD EPYC, Intel Xeon).", "rev-vdW-DF2 single point of a molecule in the DFT code, with a search for lower electronic states (6 atoms): 35 s on 8 vCPUs (AMD EPYC).", "optB88-vdW single point of a molecule in the DFT code, with a search for lower electronic states (6 atoms): 52 s on 8 vCPUs (AMD EPYC).", "rev-vdW-DF2 single point, with a search for lower electronic states, 6 runs (126 to 142 atoms): 219 to 403 s each on 32 vCPUs (AMD EPYC, Intel Xeon).", "optB88-vdW single point, with a search for lower electronic states, 6 runs (126 to 142 atoms): 223 to 800 s each on 32 vCPUs (AMD EPYC, Intel Xeon)."]}